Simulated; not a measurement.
{"formula": "NpP2S6", "space_group": "P4_2/m", "property": "electric field gradients and quadrupole couplings", "method": {"name": "r²SCAN+rVV10", "program": "dft", "known_error": "In our tests on 74 crystals, none a known magnet or with a U, 83 quadrupole couplings lay typically 10% from the measured ones, but small ones can be far off, and in four salts with nearly degenerate d orbitals Fe's Mössbauer splittings were mostly 1.6 to 3 times too large."}, "notes": ["The gradients are for atoms at rest. Vzz is the tensor's principal value of largest size. A coupling is the size of eQVzz/h, for the isotope's tabulated quadrupole moment Q (Stone, IAEA, INDC(NDS)-0833, 2021). A site's number counts its element's sites in the structure's order.", "Spin–orbit coupling is left out, which can move the gradients at and beside Np. In our tests it moved some heavy elements' by next to nothing, and Bi's in Bi₂Se₃ by over half.", "The remaining notes are on the crystal's structure and ground state.", "A partly filled 5f shell has several states in r²SCAN, and a calculation can end in one that is up to 0.1 eV per atom above the lowest, with another gap and another ranking of the magnetic orders.", "The ground state's moments on neptunium are the spins alone, without the orbital moments that spin–orbit coupling brings. The real moments on neptunium, and their order, may be quite different, or they may vanish.", "r²SCAN puts the filled 5f levels of neptunium too high and the empty ones too low, so the real gap may be much wider than r²SCAN's.", "r²SCAN+rVV10 can choose the wrong magnetic order, or give one to a crystal that really has none."], "caution": "The crystal's structure or ground state is in some doubt; see the notes after the results.", "structure": {"cell": {"a": 6.828, "c": 9.735}, "sites": [["Np", "2e", 0, 0, 0.25], ["P", "4j", 0.0606, 0.3472, 0], ["S", "4j", 0.1812, 0.8282, 0], ["S", "8k", 0.2188, 0.3184, 0.1731]], "relaxed_in": "r²SCAN+rVV10", "starting_structure": "a guess, made by putting other elements into another crystal's structure, and relaxing or resizing it with learned potentials"}, "values": {"sites": {"Np": {"Vzz_1e21_V_per_m2": null}, "P": {"Vzz_1e21_V_per_m2": 1.57, "asymmetry": 0.2}, "S1": {"Vzz_1e21_V_per_m2": 15.7, "asymmetry": 0.3, "Vzz_axis": "at right angles to c (towards a neighbouring P)", "isotope": "33S", "quadrupole_coupling_size_MHz": 26.3, "highest_NQR_line_MHz": 13.3}, "S2": {"Vzz_1e21_V_per_m2": 17.1, "asymmetry": 0.16, "Vzz_axis": "towards a neighbouring P", "isotope": "33S", "quadrupole_coupling_size_MHz": 28.7, "highest_NQR_line_MHz": 14.4}}}, "ground_state": {"method": "r²SCAN+rVV10", "program": "dft", "energy_above_hull_meV_per_atom": 10, "magnetic_order": "antiferromagnetic"}, "notes_on_the_results": {"notes": ["In 10²¹ V/m², Vzz comes out as +13.6 (asymmetry 0.51) at Np. That isn't given as a value, since the f shell may be partly filled, and this calculation can't be relied on for which of its orbitals are filled.", "By Löwdin's projections, S1's p orbital along the axis of Vzz holds 1.20 electrons, and the two across it 1.63 each on average; S2's p orbital along the axis of Vzz holds 1.16 electrons, and the two across it 1.64 each on average. These counts move charge from anions to cations, so they compare only between sites with like neighbours, and to about 0.03 electron. In our tests such counts followed large changes of a gradient, but not always those of about 10%.", "The gradients are those of the magnetic state, whose order, uneven filling of the orbitals or slight distortion can give a site a gradient or an asymmetry that the structure's symmetry forbids. Where it makes a site's atoms differ, the largest is given. Vzz runs from +16.3 to +17.1 at S2 and from +0.75 to +1.57 at P. An NQR line leaves out the hyperfine field of that order, which would split it.", "The remaining notes are on the crystal's structure and ground state.", "In its magnetic order, a distortion strains the crystal by up to 2.3% and shifts atoms by up to 0.07 Å, which is averaged out in the structure that is given."]}, "run_times": {"this_property": ["r²SCAN+rVV10 single point with electric field gradients (36 atoms, 64 k-points, spin-polarised): 4.0 min on 16 vCPUs (Intel Xeon).", "r²SCAN+rVV10 single point (36 atoms, 64 k-points, spin-polarised): 4.3 min on 16 vCPUs (Intel Xeon).", "Together these used 2.2 vCPU-hours."]}}